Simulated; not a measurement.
{"formula": "KBr", "space_group": "Fm-3m", "property": "relaxed structure and ground state", "method": {"name": "MS2", "program": "VASP 6.6.1", "in_general": "The crystal is relaxed with density functional theory in VASP, a plane-wave PAW code, using MS2, a meta-GGA functional, with spin. DFT starts from a learned potential's guess (PET-MAD or PET-OMat) where that lies near the starting structure, and from the starting structure too where the guess goes far. A few collinear magnetic orders are tried wherever a moment survives, and the relaxation keeps the starting symmetry unless such an order lowers it. All this is at 0 K, for perfectly ordered crystals, without zero-point energy, spin–orbit coupling, a Hubbard U or long-range dispersion forces. VASP gives the energies, forces and stresses, and our own optimiser moves the atoms and the cell, with the stress corrected for the finite cutoff. In our tests, runs on one structure settled in states up to 0.17 eV per atom apart, and volumes were up to 8% too small."}, "values": {"volume_Å3_per_atom": 35.99, "density_g_per_cm3": 2.75, "formation_energy_eV_per_atom": -1.85, "band_gap_eV": 5.1, "least_direct_gap_eV": 5.1, "magnetic_order": "none"}, "structure": {"cell": {"a": 6.603}, "sites": [["K", "4a", 0, 0, 0], ["Br", "4b", 0.5, 0.5, 0.5]], "relaxed_in": "MS2", "starting_structure": "a measured one from the Crystallography Open Database", "before_relaxation": {"space_group": "Fm-3m", "cell": {"a": 6.585}, "sites": [["K", "4a", 0, 0, 0], ["Br", "4b", 0.5, 0.5, 0.5]]}}, "measured": ["Measured at an unlisted temperature: a = 6.600 Å (Wyckoff, Crystal Structures, volume 1, 1963; COD 9008650). The relaxed volume is 0.1% larger.", "The calculation began from the structure of COD 9009734 (the Crystallography Open Database).", "That cell is probably in kX units, and so 0.2% too short, which makes its volume 0.6% too small."], "notes_on_the_results": {"notes": ["Relaxed KBr: space group Fm-3m, 2 atoms in the primitive cell, 35.99 Å³ per atom, 2.75 g/cm³", "Neighbours: K has 6 Br at 3.30 Å [KBr₆ octahedron]. Br has 6 K at 3.30 Å.", "Formation energy: −1.850 eV per atom, from bcc K (space group Im-3m) and solid Br₂ (space group Cmce).", "Magnetism: no moments survive from a start with parallel spins.", "Band gap (MS2): 5.10 eV, direct, at Γ."]}, "run_times": {"this_calculation": ["VASP, MS2 single point (2 atoms, 4×4×4 k-mesh, spin-polarised, light settings): 15 s on 4 vCPUs (Intel Xeon).", "The learned potential PET-OMat, finite-difference Hessian to precondition DFT's relaxation, 2 runs (2 atoms): 8 to 9 s each on 4 vCPUs (AMD EPYC).", "VASP, MS2 relaxation, 2 runs (2 atoms, 3 steps): 29 s (4×4×4 k-mesh) and 2.4 min (7×7×7 k-mesh) on 4 vCPUs.", "VASP, MS2 single point with band energies (2 atoms, 5×5×5 k-mesh, bands at 49 k-points): 33 s on 4 vCPUs (Intel Xeon).", "Together these used 16 vCPU-minutes."]}}